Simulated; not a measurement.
{"formula": "Sc4PdPt3", "space_group": "P4/mmm", "property": "relaxed structure and formation energy", "method": {"name": "r²SCAN", "program": "our DFT code", "known_error": "On alloys and other crystals with few anions or none in our tests, it missed measured formation enthalpies by 0.05 eV per atom and volumes by 1.5% on average. Its competing phases and elements may have used any of our builds. Put on one zero, their energies agreed within 0.13 meV per atom in nine of ten, but about one magnetic run in fifty ended in another state."}, "notes": ["A learned potential took the relaxation's first steps, and DFT finished it. No distortion of lower symmetry was looked for, except any that an order of spins or orbitals brings, so the crystal may be unstable against one.", "The values with spin–orbit coupling rest on a further run, with no atom moved. All the others leave it out. In our tests on six compounds, our DFT code and VASP differed by 0.01 eV per atom on average in the coupling's effect on the formation energy.", "The hull is built from a list of measured and predicted phases of these elements, in the same method. Most of those were relaxed by a learned potential and then loosely by DFT, which in a few left the potential's cell as it was.", "In our tests the cohesive energies of 22 transition metals missed by 0.4 eV per atom on average, and a compound carries its elements' errors in proportion.", "The states at the Fermi level are averaged over about 0.1 eV.", "A label such as Pt1 counts that element's sites, in the structure's order.", "The formation energy is relative to hcp Sc (ferromagnetic in r²SCAN, unlike the real metal; the moments lower that metal by about 40 meV per Sc atom), fcc Pd (ferromagnetic in r²SCAN, unlike the real metal; the moments lower that metal by about 10 meV per Pd atom) and fcc Pt.", "Our list of phases has no other structure of this formula, so none was compared."], "structure": {"cell": {"a": 4.638, "c": 6.594}, "sites": [["Sc", "4i", 0, 0.5, 0.2512], ["Pd", "1a", 0, 0, 0], ["Pt", "1b", 0, 0, 0.5], ["Pt", "1c", 0.5, 0.5, 0], ["Pt", "1d", 0.5, 0.5, 0.5]], "relaxed_in": "r²SCAN", "before_relaxation": {"source": "a calculated one from the Alexandria database", "space_group": "P4/mmm", "cell": {"a": 4.714, "c": 6.47}, "sites": [["Sc", "4i", 0, 0.5, 0.2515], ["Pd", "1a", 0, 0, 0], ["Pt", "1b", 0, 0, 0.5], ["Pt", "1c", 0.5, 0.5, 0], ["Pt", "1d", 0.5, 0.5, 0.5]]}}, "values": {"formation_energy_eV_per_atom": -1.22, "energy_above_hull_meV_per_atom": 7, "cohesive_energy_eV_per_atom": 5.88, "band_gap_eV": 0.0, "states_at_fermi_level_per_eV_per_atom": 0.56, "unenhanced_sommerfeld_coefficient_mJ_per_K2_per_mol_of_atoms": 1.32, "density_g_per_cm3": 10.2, "volume_Å3_per_atom": 17.73, "magnetic_order": "none", "formation_energy_with_spin_orbit_eV_per_atom": -1.201, "band_gap_with_spin_orbit_eV": 0.0, "states_at_fermi_level_with_spin_orbit_per_eV_per_atom": 0.55, "dimensions_of_bonding": 3, "is_polar": false, "nearest_neighbours_Å": {"Sc–Pt": 2.84, "Sc–Pd": 2.85}, "neighbours": {"Sc": "6 Pt (4 at 2.84 and 2 at 2.85 Å), 2 Pd at 2.85 Å and 6 Sc (5 at 3.28 and 1 at 3.31 Å)", "Pd": "8 Sc at 2.85 Å and 6 Pt (4 at 3.28 and 2 at 3.30 Å)", "Pt1": "8 Sc at 2.84 Å, 4 Pt at 3.28 Å and 2 Pd at 3.30 Å", "Pt2": "8 Sc at 2.85 Å, 4 Pd at 3.28 Å and 2 Pt at 3.30 Å", "Pt3": "8 Sc at 2.84 Å and 6 Pt (4 at 3.28 and 2 at 3.30 Å)"}, "lowest_mixture_of_other_formulas": [{"formula": "ScPt", "space_group": "Cmcm", "share_of_atoms": 0.5, "formation_energy_eV_per_atom": -1.32, "structure_is_from": "OQMD"}, {"formula": "Sc2PdPt", "space_group": "Fm-3m", "share_of_atoms": 0.5, "formation_energy_eV_per_atom": -1.134, "structure_is_from": "the Materials Project"}], "energy_above_that_mixture_meV_per_atom": 7}, "notes_on_the_results": {"notes": ["The ScPt in the mixture lies 15 meV per atom below a measured form, which is in space group Pm-3m (COD 1523662).", "The relaxed crystal is itself among the listed phases, one from Alexandria.", "No lower state came from starting with parallel or opposed spins."]}, "run_times": {"relaxation_and_ground_state": ["The learned potential PET-MAD, first guess at the structure, which DFT may not use (8 atoms): 12 s on 4 vCPUs (Intel Xeon).", "Our DFT code, r²SCAN single point, 12 runs: from 7 s (8 atoms, 216 k-points, light settings) to 27 s (16 atoms, 128 k-points, spin-polarised, light settings) on 4 vCPUs (AMD EPYC), summing to 3.0 min.", "Our DFT code, r²SCAN relaxation (8 atoms, 256 k-points, 6 steps): 15 s on 4 vCPUs (AMD EPYC).", "Our DFT code, r²SCAN relaxation (8 atoms, 640 k-points, 5 steps): 11 s on 16 vCPUs (AMD EPYC).", "Our DFT code, r²SCAN single point with band energies (8 atoms, 294 k-points, bands at 157 k-points): 18 s on 4 vCPUs (AMD EPYC).", "Our DFT code, r²SCAN single point with density of states (8 atoms, 245 k-points, 1,960-point k-mesh for the density of states): 15 s on 4 vCPUs (AMD EPYC).", "Our DFT code, r²SCAN+SOC single point with density of states (8 atoms, 245 k-points, 1,960-point k-mesh for the density of states): 24 s on 16 vCPUs (AMD EPYC).", "Together these used 25 vCPU-minutes."]}}